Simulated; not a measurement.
{"fragment": "CH", "formula": "CH", "face": "NiSi(010)", "about": "Part of a network of reactions for the thermal atomic layer deposition of NiSi on itself. The slab was cut from the crystal at rev-vdW-DF2's lattice (a = 5.156, b = 3.364, c = 5.600 Å), and is 6.7 Å thick, with its lowest 40% of atoms held and Ni and Si outermost. In rev-vdW-DF2 its surface energy is 16% above that of the lowest face that was tried, (111), at chemical potentials midway between those of the film's equilibria with its two neighbouring solids. In rev-vdW-DF2's tests of this slab with Cl, CO and an adatom, a finer k-mesh than the energies' moved an energy of adsorption by up to 0.01 eV (0.9%), a wider cell (where the site was the same) by 0.05 eV (3.9%), and more held layers by 0.03 eV (2.3%), where the percentages are of those energies' mean size. Large adsorbates in the wide cell also shift the top atoms sideways, by up to 0.5 Å, which those tests don't cover. ", "method": "Plane-wave PAW DFT. rev-vdW-DF2 made the structures and vibrations, from starts that learned potentials proposed, and r²SCAN+rVV10, optB88-vdW and RPBE are single points on those structures. optB88-vdW is close kin to rev-vdW-DF2, so their agreement shows little, and RPBE has no dispersion, so it binds large fragments too weakly. A star marks what is adsorbed. Each fragment is alone in its cell on a clean face, where a film that grows is crowded and rough. Energies are electronic, with no zero-point energy unless they say so. The slab is Ni40Si40, with its lowest 32 atoms held, in a cell of 1.16 nm² by 22.5 Å, with a dipole correction. Its k-mesh is 2×2 shifted for structures and 3×3 shifted for energies, which are extrapolated from a Gaussian smearing of 0.2 eV. Each energy had a search for lower electronic states. rev-vdW-DF2's also tested for a magnet, and the other methods have spin only where it found one. Free molecules and solids were relaxed in rev-vdW-DF2 too, in cells and meshes of their own, and each method has one cutoff for them and the slab. Atoms count as bonded within 1.22 times the sum of their covalent radii plus 0.1 Å, and hollows of different stacking aren't told apart. Wavenumbers are with the slab held still, so by the reduced mass the stretch of a bond to one of its atoms is too low, by up to about half where that atom is much the lighter.", "search": "The learned potential PET-MAD relaxed 32 starts, which were made by docking it at random sites. It then tried 16 changes to the lowest. Another learned potential relaxed 48 more starts. DFT relaxed 2 of the proposed structures.", "known_errors": ["Against 9 binding energies of H, O and small molecules on Ru, Rh and Ir, derived from measurements, the mean absolute error was 0.33 eV (29% of the mean size) in rev-vdW-DF2, 0.49 (43%) in r²SCAN+rVV10, 0.33 (29%) in optB88-vdW and 0.29 (25%) in RPBE. In rev-vdW-DF2, all of them were too strong. RPBE's error is mostly that of NH₃ and two alkanes, which it binds too weakly or not at all. In rev-vdW-DF2, 7 differences between them of over 0.2 eV (0.61 on average) were 25% off, and 100% had the right sign. So rev-vdW-DF2 missed our pass mark (0.2 eV and 25%, with differences under 50% off and 85% right in sign). Trends between faces are barely tested. No measured case had a halogen, a precursor or a large ligand, or was on Mo or a compound.", "A random 75 early fragments were searched again, about three times as hard and from another seed. In rev-vdW-DF2 that found a state over 0.1 eV lower (3% of a mean formation energy) in 6 of them, by at most 0.8 eV. The larger ones among them had had about 50 to 65 starts on PET-MAD, where later ones have 112."], "formation_energy_eV": {"reaction": "CH4(g) → CH* + 1.5 H2(g)", "rev-vdW-DF2": 0.88, "r²SCAN+rVV10": 0.85, "optB88-vdW": 0.87, "RPBE": 1.23, "range": "0.38 eV, 40% of their mean size (0.03 eV without RPBE)", "signs": "agree"}, "in_rev-vdW-DF2": {"bonded": "C to 1 Ni and 2 Si", "bonds_to_the_slab_Å": {"C1–Si(s)": [1.84, 1.88], "C1–Ni(s)": [2.12]}, "own_bonds_Å": {"C1–H2": 1.1}, "bader_charge_e": -1.55, "bader_charges_e": {"C1": -1.62, "H2": 0.07}, "work_function_eV": {"clean": 5.01, "with_it": 4.89}, "d_band_centre_of_the_bonded_atoms_when_clean_eV": -1.77, "largest_move_of_a_slab_atom_Å": 0.18, "wavenumbers_cm-1": "304 475 577 633 885 2988", "structure_Å": "C1 0.00 0.00 0.91; H2 0.34 0.28 1.92; Si(s) 0.40 -1.62 0.13; Si(s) -1.40 0.92 0.05; Ni(s) 1.86 0.17 -0.10"}, "run_times": ["a search for a fragment's poses with the learned potential PET-MAD (82 atoms): 126 s on 16 vCPUs (AMD EPYC).", "relaxations with a learned potential, and not DFT (82 atoms): 6 s on one shared H100.", "rev-vdW-DF2 relaxation of a slab, 3 runs (80 to 82 atoms): 40 to 213 s each on 16 vCPUs (Intel Xeon).", "rev-vdW-DF2 single point on a slab, with a search for lower electronic states, 3 runs (80 to 82 atoms): 25 to 293 s each on 16 vCPUs (AMD EPYC, Intel Xeon).", "r²SCAN+rVV10 single point on a slab, with a search for lower electronic states, 2 runs (80 to 82 atoms): 243 to 360 s each on 16 vCPUs (Intel Xeon).", "optB88-vdW single point on a slab, with a search for lower electronic states, 2 runs (80 to 82 atoms): 48 to 174 s each on 16 vCPUs (Intel Xeon).", "RPBE single point on a slab, with a search for lower electronic states, 2 runs (80 to 82 atoms): 28 to 83 s each on 16 vCPUs (AMD EPYC, Intel Xeon).", "rev-vdW-DF2 force constants of an adsorbate by finite differences in the DFT code (82 atoms): 349 s on 16 vCPUs (Intel Xeon)."]}